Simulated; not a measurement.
{"formula": "TaON", "space_group": "P2_1/c", "property": "band gap", "method": {"name": "HSE06, without phonons or spin–orbit coupling, but for the values that name the coupling", "program": "our DFT code", "known_error": "In our tests on 25 oxides of early transition metals to which it gave 2 to 4 eV, HSE06 missed the measured gap, mostly an edge of absorption, by 0.4 eV on average, and was usually too wide."}, "notes": ["HSE06's band edges were sought on its k-mesh, at points where the ground state's bands lie at or near their edges, and where its own levels pointed to a narrower gap. So a place that symmetry doesn't fix is usually taken from those bands, and is only rough.", "The change that spin–orbit coupling makes to the gap is from HSE06 made self-consistent with it.", "Coordinates of k are in the reciprocal axes of the conventional cell."], "caution": "The crystal's structure or ground state is in some doubt; see the notes after the results.", "values": {"band_gap_eV": 3.14, "gap_type": "indirect", "valence_top_at": "near k = (0, 0.29, 0)", "conduction_bottom_at": "zone-boundary point k = (0.5, 0, 0)", "least_direct_gap_eV": 3.38, "least_direct_gap_at": "zone-boundary point k = (0.5, 0, 0)", "band_gap_with_spin_orbit_eV": 3.14, "least_direct_gap_with_spin_orbit_eV": 3.34}, "measured": ["The measured optical gap is 2.4 eV, at an unstated temperature, by diffuse reflectance, taken here to be of the form with space group P2_1/c (quoted by Reshak, Physical Chemistry Chemical Physics, 2014).", "A measured optical gap includes the effect of vibrations, which usually narrow it, by as much as 1 eV in the widest gaps. The exciton's binding lowers it too, and only some calculations include that. It can lie above a calculated one where the gap is indirect or forbidden, or where it is read from a Tauc plot, which depends on the kind of transition that is assumed.", "Measured: band gap 2.5 eV.", "Measured: band gap 2.4 eV (powder, metal-loaded photocatalyst).", "Measured: band gap 2.37 eV (powder, optical).", "Measured: smallest direct gap 2.67 eV (powder, optical)."], "structure": {"cell": {"a": 4.971, "b": 5.035, "c": 5.186, "beta": 99.63}, "sites": [["Ta", "4e", 0.2069, 0.0453, 0.2839], ["O", "4e", 0.4378, 0.1742, 0.653], ["N", "4e", 0.0558, 0.744, 0.5211]], "relaxed_in": "r²SCAN", "starting_structure": "a measured one from the Crystallography Open Database"}, "ground_state": {"method": "r²SCAN", "program": "our DFT code", "energy_above_hull_meV_per_atom": 0, "band_gap_eV": 2.34, "band_gap_with_spin_orbit_eV": 2.33, "magnetic_order": "none"}, "notes_on_the_results": {"notes": ["The remaining notes are on the crystal's structure and ground state.", "Only estimates put some other structures of this formula higher, so one may still be lower. They rest partly on a stored DFT result in ABINIT's r²SCAN, shifted by a fit to the scale of our DFT code's r²SCAN, and partly on a structure that a learned potential relaxed, and DFT didn't."]}, "run_times": {"this_property": ["Our DFT code, HSE06 single point with band energies, 2 runs (12 atoms): 29 s (36 k-points, bands at 2 k-points) and 52 s (80 k-points, bands at 3 k-points) on 16 vCPUs.", "Our DFT code, HSE06+SOC single point with band energies (12 atoms, 36 k-points, bands at 2 k-points): 1.9 min on 16 vCPUs (AMD EPYC).", "Together these used 53 vCPU-minutes."]}}